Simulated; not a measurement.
{"step": "MoF2* → MoF* + F*", "face": "Mo(321)", "about": "Part of a network of reactions for the thermal atomic layer deposition of Mo on itself. The slab was cut from the crystal at rev-vdW-DF2's lattice (a = 3.149 Å), and is 8.2 Å thick, with its lowest 45% of atoms held. It has narrow (110) terraces, between close-packed steps. In rev-vdW-DF2's tests of this slab with Cl, CO and an adatom, a finer k-mesh than the energies' moved an energy of adsorption by up to 0.02 eV (0.9%), a wider cell (where the site was the same) by 0.010 eV (0.5%), and more held layers by 0.007 eV (0.4%), where the percentages are of those energies' mean size.", "method": "Plane-wave PAW DFT in our DFT code. rev-vdW-DF2 made the structures and vibrations, from starts that learned potentials proposed, and r²SCAN+rVV10, optB88-vdW and RPBE are single points on those structures. optB88-vdW is close kin to rev-vdW-DF2, so their agreement shows little, and RPBE has no dispersion, so it binds large fragments too weakly. A star marks what is adsorbed. Each fragment is alone in its cell on a clean face, where a film that grows is crowded and rough. Energies are electronic, with no zero-point energy unless they say so. The slab is Mo66, with its lowest 30 atoms held, in a cell of 1.11 nm² by 25 Å, with a dipole correction. Its k-mesh is 2×2 shifted for structures and 3×3 for energies, which are extrapolated from a Gaussian smearing of 0.2 eV. Each energy had a search for lower electronic states. rev-vdW-DF2's also tested for a magnet, and the other methods have spin only where it found one. Wavenumbers are with the slab held still, so by the reduced mass the stretch of a bond to one of its atoms is too low, by up to about half where that atom is much the lighter. Reactants and products are each at their lowest found, and apart, from runs that aren't among those timed here. Atoms count as bonded within 1.22 times the sum of their covalent radii plus 0.1 Å, and hollows of different stacking aren't told apart.", "search": "The learned potential PET-MAD began 18 scans and 40 guesses with the bonds half made, and refined the lowest, which it also tried at 24 other places. Another learned potential climbed from 32 copies of the lowest tops. DFT tried 3 of the lowest paths, and a lower one may exist. Moves between sites and conformers are taken to be faster than the step. One calculator jumped between all these structures, which is the likely cause of any warning on its trajectory's energy.", "known_errors": ["Against 15 barriers of small molecules on Ru, Rh, Ir and NiAl, derived from measurements (three are those of functionals that match molecular beams, one of them RPBE), the mean absolute error was 0.41 eV (46% of the mean size) in rev-vdW-DF2, 0.50 (55%) in r²SCAN+rVV10, 0.35 (39%) in optB88-vdW and 0.16 (18%) in RPBE. On average rev-vdW-DF2 put the 7 from the gas 0.56 eV (77%) too low, the 5 splittings on the surface 0.29 eV (31%) too low and the 3 recombinations 0.28 eV (22%) too high. In rev-vdW-DF2, 29 differences between them of over 0.2 eV (0.87 on average) were 58% off, and 86% had the right sign. So rev-vdW-DF2 missed our pass mark (0.2 eV and 25%, with differences under 50% off and 85% right in sign). RPBE met it. Trends between faces are barely tested. No measured case had a halogen, a precursor or a large ligand, or was on Mo or a silicide.", "In all 26 whole reactions that were checked against tabulated enthalpies (of metal halides, carbonyls and RuO₄), all four methods put the way from the gaseous precursor to the film too far uphill, by a mean 1.6 to 1.9 eV a molecule (47% to 57% of the mean size). Their spread doesn't show this error, and how it's shared among the steps is unknown.", "A random 162 steps were searched again on PET-MAD alone, about three times as hard and from another seed. In rev-vdW-DF2 its top was over 0.1 eV lower (about 14% of a typical barrier) in 24, and that much higher in 11. Only 10 of the lower ones were converged saddles that lead to the products, and those were at most 0.5 eV lower.", "As a test of the program alone, VASP made r²SCAN+rVV10 single points on the same structures for 1099 steps of smaller fragments without spin. Its barriers differed from our DFT code's by a mean 0.004 eV (0.6% of their mean size), and by at most 0.03."], "outcome": "The top is a saddle that was converged on DFT's forces, with a negative curvature along its mode. DFT relaxations from its two sides gave the structures before and after it. Those could stop at 0.05 eV/Å, so either may be a shelf and no true minimum.", "top_above_the_reactants_eV": {"rev-vdW-DF2": 0.02, "r²SCAN+rVV10": -0.02, "optB88-vdW": 0.03, "RPBE": -0.07, "range": "0.10 eV, of values near zero (0.05 eV without RPBE)"}, "reaction_energy_eV": {"rev-vdW-DF2": -0.66, "r²SCAN+rVV10": -0.66, "optB88-vdW": -0.65, "RPBE": -0.87, "range": "0.22 eV, 31% of their mean size (0.01 eV without RPBE)", "signs": "agree"}, "rates": {"about": "By transition-state theory, at kT/h over the highest in free energy of the top and the two sides, with no tunnelling, diffusion or count of equivalent paths. Where two fragments meet, a constant is per site, and is to be multiplied by both coverages. The adsorbate's atoms vibrate harmonically on a rigid slab, with imaginary modes and those under 50 cm⁻¹ raised to that, which understates the entropy of what is loosely bound.", "°C": [200, 300, 400], "forward": {"rev-vdW-DF2_zero_point_change_to_the_top_eV": -0.01, "rev-vdW-DF2_prefactor_over_the_top_at_300_°C_per_s": "4.2e+12", "log10_rate_constant_per_s": {"rev-vdW-DF2": [12.6, 12.6, 12.6], "r²SCAN+rVV10": [12.9, 12.9, 12.9], "optB88-vdW": [12.5, 12.5, 12.5], "RPBE": [13.0, 13.1, 13.1], "range": [0.5, 0.6, 0.6], "range_without_RPBE": [0.4, 0.4, 0.4]}}, "backward": {"rev-vdW-DF2_zero_point_change_to_the_top_eV": -0.01, "rev-vdW-DF2_prefactor_over_the_top_at_300_°C_per_s": "1.2e+12", "log10_rate_constant_per_s": {"rev-vdW-DF2": [5.0, 6.2, 7.1], "r²SCAN+rVV10": [5.3, 6.5, 7.3], "optB88-vdW": [5.0, 6.2, 7.1], "RPBE": [3.1, 4.8, 6.0], "range": [2.2, 1.7, 1.3], "range_without_RPBE": [0.3, 0.3, 0.2]}}}, "in_rev-vdW-DF2": {"apart": {"MoF2*": "Mo to 6 Mo; F to 1 Mo (×2)", "MoF*": "Mo to 6 Mo", "F*": "F to 2 Mo"}, "along_the_path": {"before": {"eV_against_the_top_on_the_structures_mesh": -0.01, "parting_Mo1–F3_Å": 2.29, "bonded": "Mo to 6 Mo; F to 1 Mo (×2)"}, "top": {"eV_against_the_top_on_the_structures_mesh": 0.0, "parting_Mo1–F3_Å": 2.54, "bonded": "Mo to 6 Mo; F to 1 Mo (×2)"}, "after": {"eV_against_the_top_on_the_structures_mesh": -0.51, "parting_Mo1–F3_Å": 4.0, "bonded": "Mo to 6 Mo; F to 1 Mo; F to 2 Mo"}}, "at_the_top": {"bonds_to_the_slab_Å": {"Mo1–Mo(s)": [2.42, 2.55, 2.65, 2.92, 3.0, 3.03], "F2–Mo(s)": [2.09], "F3–Mo(s)": [1.98]}, "own_bonds_Å": {"Mo1–F2": 2.17, "Mo1–F3": 2.54}, "bader_charge_e": -0.99, "bader_charges_e": {"Mo1": 0.4, "F2": -0.7, "F3": -0.69}, "work_function_eV": {"clean": 4.45, "with_it": 4.84}, "d_band_centre_of_the_bonded_atoms_when_clean_eV": -0.2, "largest_move_of_a_slab_atom_Å": 0.15, "wavenumbers_cm-1": "64i 90 116 129 156 207 220 423 454", "structure_Å": "Mo1 0.00 0.00 0.72; F2 -0.32 -1.72 2.00; F3 -2.28 0.25 1.81; Mo(s) -0.94 0.25 -1.50; Mo(s) 1.10 -1.66 -1.42; Mo(s) 2.00 0.76 -0.67; Mo(s) 0.03 2.64 -0.69; Mo(s) -2.93 -0.50 0.10; Mo(s) -0.84 -2.44 0.11"}}, "notes": ["In RPBE the top lies below the reactants or the products, so the barrier is only the rise to the higher of those."], "run_times": ["a search for a fragment's poses with the learned potential PET-MAD (69 atoms): 265 s on 16 vCPUs (AMD EPYC).", "a search for a step's saddles with the learned potential PET-MAD (69 atoms): 370 s on 16 vCPUs (AMD EPYC).", "rev-vdW-DF2 search for a saddle and its ends in our DFT code, with the learned potential PET-MAD choosing the steps (69 atoms): 3,552 s on 16 vCPUs (Intel Xeon).", "rev-vdW-DF2 relaxation of a slab in our DFT code (66 atoms): 29 s on 16 vCPUs (AMD EPYC).", "rev-vdW-DF2 single point on a slab in our DFT code, with a search for lower electronic states, 3 runs (66 to 69 atoms): 16 to 457 s each on 16 vCPUs (AMD EPYC, Intel Xeon).", "r²SCAN+rVV10 single point on a slab in our DFT code, with a search for lower electronic states, 2 runs (66 to 69 atoms): 117 to 159 s each on 16 vCPUs (AMD EPYC).", "optB88-vdW single point on a slab in our DFT code, with a search for lower electronic states, 2 runs (66 to 69 atoms): 36 to 46 s each on 16 vCPUs (AMD EPYC).", "RPBE single point on a slab in our DFT code, with a search for lower electronic states, 2 runs (66 to 69 atoms): 34 to 61 s each on 16 vCPUs (AMD EPYC).", "searches for saddles and their ends with a learned potential, and not DFT (69 atoms): 19 s on one shared H100.", "rev-vdW-DF2 force constants of an adsorbate by finite differences in our DFT code (69 atoms): 465 s on 16 vCPUs (Intel Xeon)."]}